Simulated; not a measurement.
{"formula": "Hf2NiAu3Al2", "space_group": "P3m1", "property": "Bader charges", "method": {"name": "r²SCAN, with Bader's analysis of the density", "program": "our DFT code", "known_error": "In our tests on over 100 crystals, our DFT code's and VASP's mean charges of an element differed by 0.01 e in the median, and by about 0.3 e at most, in perchlorates, where our DFT code's match a calculation with all the electrons."}, "notes": ["Sites are numbered by element in the order of the structure's list, and are given only where an element's atoms differ by 0.05 e or more.", "A Bader charge is not an oxidation state: in a salt it's usually smaller, and in an alloy it also counts how the atoms share the space.", "Our own script averages the atoms' charges, and gives any maximum of the density on a bond between two like atoms of a non-metal or metalloid to those atoms.", "Electrons between the atoms, as in an electride, count as an atom's unless the density has a maximum there.", "The values leave out spin–orbit coupling."], "values": {"mean_charges_e": {"Hf": 1.8, "Ni": -1.17, "Au": -1.89, "Al": 1.62}, "charges_of_unlike_sites_e": {"Hf1": 1.85, "Hf2": 1.75, "Au1": -1.89, "Au2": -1.94, "Au3": -1.84, "Al1": 1.49, "Al2": 1.74}, "mean_basin_volumes_Å3": {"Hf": 13.9, "Ni": 16.9, "Au": 25.2, "Al": 8.6}}, "structure": {"cell": {"a": 4.336, "c": 8.445}, "sites": [["Hf", "1a", 0, 0, 0], ["Hf", "1b", "1/3", "2/3", 0.4839], ["Ni", "1a", 0, 0, 0.3171], ["Au", "1a", 0, 0, 0.6382], ["Au", "1b", "1/3", "2/3", 0.1633], ["Au", "1b", "1/3", "2/3", 0.8337], ["Al", "1c", "2/3", "1/3", 0.2751], ["Al", "1c", "2/3", "1/3", 0.7321]], "relaxed_in": "r²SCAN", "starting_structure": "a calculated one from the Open Quantum Materials Database"}, "ground_state": {"method": "r²SCAN", "program": "our DFT code", "energy_above_hull_meV_per_atom": 60, "magnetic_order": "none"}, "run_times": {"this_property": ["Our DFT code, r²SCAN single point with Bader charges (8 atoms, 882 k-points): 49 s on 4 vCPUs (AMD EPYC)."]}}